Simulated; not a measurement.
{"formula": "Ba2Pd4Ga3Ge", "space_group": "P-4m2", "property": "Bader charges", "method": {"name": "r²SCAN, with Bader's analysis of the density", "program": "our DFT code", "known_error": "In our tests on over 100 crystals, our DFT code's and VASP's mean charges of an element differed by 0.01 e in the median, and by about 0.3 e at most, in perchlorates, where our DFT code's match a calculation with all the electrons."}, "notes": ["Sites are numbered by element in the order of the structure's list, and are given only where an element's atoms differ by 0.05 e or more.", "A Bader charge is not an oxidation state: in a salt it's usually smaller, and in an alloy it also counts how the atoms share the space.", "Our own script averages the atoms' charges, and gives any maximum of the density on a bond between two like atoms of a non-metal or metalloid to those atoms.", "Electrons between the atoms, as in an electride, count as an atom's unless the density has a maximum there."], "structure": {"cell": {"a": 4.535, "c": 10.32}, "sites": [["Ba", "2g", 0, 0.5, 0.2488], ["Pd", "1a", 0, 0, 0], ["Pd", "1b", 0.5, 0.5, 0], ["Pd", "2g", 0, 0.5, 0.6229], ["Ga", "1c", 0.5, 0.5, 0.5], ["Ga", "2g", 0, 0.5, 0.8837], ["Ge", "1d", 0, 0, 0.5]], "relaxed_in": "r²SCAN", "starting_structure": "a calculated one from the Alexandria database"}, "values": {"mean_charges_e": {"Ba": 1.27, "Pd": -0.78, "Ga": 0.22, "Ge": -0.07}, "charges_of_unlike_sites_e": {"Pd1": -0.7, "Pd2": -0.7, "Pd3": -0.85, "Ga1": 0.27, "Ga2": 0.19}, "mean_basin_volumes_Å3": {"Ba": 24.8, "Pd": 22.7, "Ga": 17.4, "Ge": 19.7}}, "ground_state": {"method": "r²SCAN", "program": "our DFT code", "energy_above_hull_meV_per_atom": 62, "magnetic_order": "none"}, "run_times": {"this_property": ["Our DFT code, r²SCAN single point with Bader charges (10 atoms, 432 k-points): 44 s on 4 vCPUs (AMD EPYC)."]}}